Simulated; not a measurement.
{"formula": "Ba2SrSbN", "space_group": "P4/mmm", "property": "Bader charges", "method": {"name": "r²SCAN+rVV10, with Bader's analysis of the density", "program": "our DFT code", "known_error": "In our tests on over 100 crystals, our DFT code's and VASP's mean charges of an element differed by 0.01 e in the median, and by about 0.3 e at most, in perchlorates, where our DFT code's match a calculation with all the electrons."}, "notes": ["A Bader charge is not an oxidation state: in a salt it's usually smaller, and in an alloy it also counts how the atoms share the space.", "Our own script averages the atoms' charges, and gives any maximum of the density on a bond between two like atoms of a non-metal or metalloid to those atoms.", "Electrons between the atoms, as in an electride, count as an atom's unless the density has a maximum there.", "The values leave out spin–orbit coupling."], "caution": "The crystal's structure or ground state is in some doubt; see the notes after the results.", "values": {"mean_charges_e": {"Ba": 1.25, "Sr": 1.39, "Sb": -1.95, "N": -1.93}, "mean_basin_volumes_Å3": {"Ba": 28.3, "Sr": 21.5, "Sb": 57.9, "N": 20.1}}, "structure": {"cell": {"a": 5.467, "c": 5.22}, "sites": [["Ba", "2e", 0, 0.5, 0.5], ["Sr", "1a", 0, 0, 0], ["Sb", "1c", 0.5, 0.5, 0], ["N", "1b", 0, 0, 0.5]], "relaxed_in": "r²SCAN+rVV10", "starting_structure": "a calculated one from the Alexandria database"}, "ground_state": {"method": "r²SCAN+rVV10", "program": "our DFT code", "energy_above_hull_meV_per_atom": 64, "magnetic_order": "none"}, "notes_on_the_results": {"notes": ["The remaining notes are on the crystal's structure and ground state.", "The ground state's bands, in r²SCAN+rVV10, touch or overlap only slightly, and that functional can close a real gap."]}, "run_times": {"this_property": ["Our DFT code, r²SCAN+rVV10 single point with Bader charges (5 atoms, 588 k-points): 20 s on 4 vCPUs (Intel Xeon)."]}}